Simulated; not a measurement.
{"formula": "CeCo2Ge2", "space_group": "I4/mmm", "property": "magnetic moments under pressure", "method": {"name": "r²SCAN, from cells of slightly less and more volume with the shape and atoms relaxed, at 0 K", "program": "dft", "known_error": "In our tests of r²SCAN on three strongly magnetic metals, the net moment's fall with pressure was within 12% of the measured one in two of them, but three times too small in YFe₂, and in 29 crystals whose d ln m/d ln V was 1 or more, another meta-GGA found no magnetic order in half, and typically differed by a factor of two in the rest."}, "notes": ["The remaining notes are on the crystal's structure and ground state.", "r²SCAN leaves the 4f electron of trivalent Ce at the Fermi level, which can make an insulator a metal. A partly filled 4f shell has several states in r²SCAN, and a calculation can end in one that is up to 0.1 eV per atom above the lowest.", "r²SCAN can give a metal moments that are too large, or that the real one lacks, and can choose the wrong order."], "caution": "The crystal's structure or ground state is in some doubt; see the notes after the results.", "structure": {"cell": {"a": 4.144, "c": 9.631}, "sites": [["Ce", "2a", 0, 0, 0], ["Co", "4d", 0, 0.5, 0.25], ["Ge", "4e", 0, 0, 0.364]], "relaxed_in": "r²SCAN", "starting_structure": "a calculated one from the Materials Project"}, "values": {"log_moment_slope_with_log_volume": 2.11, "hydrostatic_bulk_modulus_GPa": 110}, "ground_state": {"method": "r²SCAN", "program": "dft", "energy_above_hull_meV_per_atom": 0, "magnetic_order": "ferrimagnetic"}, "notes_on_the_results": {"notes": ["With 2% less and more volume (steps of 0.02 in ln V), and the shape and atoms relaxed, in the same magnetic order, the pressure changes by +2.32 and −2.07 GPa, which is a bulk modulus of 110 GPa. Each 1% of volume changes a by 0.33% and c by 0.34%.", "The integral of the spin density's size, which is 0.67 μB per atom, changes by −4.19% when squeezed and by +4.27% when stretched, so d ln m/d ln V is 2.11. The net moment changes by −0.068 and +0.070 μB per formula unit.", "The remaining notes are on the crystal's structure and ground state.", "Learned potentials relaxed some other structures of this formula and put them higher, and DFT didn't calculate them, so one may still be lower."]}, "run_times": {"this_property": ["r²SCAN relaxation in a fixed cell, 5 runs (5 atoms, 1,125 k-points, spin-polarised): from 30 s (1 step) to 59 s (3 steps) on 16 vCPUs (AMD EPYC), summing to 4.3 min."]}}